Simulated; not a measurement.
{"reaction": "SiMe(OMe)3 + NH3 → Si(NH2)(OMe)3 + CH4", "what": "Exchange of Me in trimethoxy(methyl)silane with NH3, in the gas", "ligands": {"Me": "methyl", "OMe": "methoxo", "NH2": "amido"}, "about": "Each species is calculated as one uncharged molecule in vacuum, in its lowest form found, whatever its form in a real solid, liquid or vapour. Molecules are chosen to fill series, and some have never been made.", "series": ["Exchange of X in Si(OMe)3X with NH3, in the gas", "Exchange of Me in SiMeZ3 with NH3, in the gas", "Exchange of Me in SiMe(OMe)3 with a co-reactant, in the gas"], "method": {"program": "The DFT code, in Gaussian basis sets, with all electrons and scalar relativity (X2C).", "structures": "Shapes, conformers and spins were searched with the learned potential OrbMol-v2. The lowest few of each spin were then relaxed in PBE0-D3(BJ), which also gave the harmonic vibrations. That used x2c-TZVPPall on C and H, and the energies' basis on other atoms.", "energies": "Single points on those structures, each with a search for lower electronic states, in x2c-TZVPPall (quadruple zeta from K on) with added diffuse functions, and with no counterpoise correction. Open shells are unrestricted, and so is a singlet where that lowers it. Each species has the spin that is lowest in ωB97M-V, which is the main method. ωB97M(2) is a double hybrid.", "CCSD(T)": "On restricted Hartree–Fock orbitals, in x2c-TZVPPall, plus MP2's change on going to x2c-QZVPPall with added diffuse functions. Hf to Hg instead have cc-pwCVTZ-PP and cc-pwCVQZ-PP, with core potentials. The valence is correlated, with any shells just under it, and the rest is frozen. It isn't extrapolated to a complete basis.", "thermal_terms": "An ideal gas at 1 bar, of rigid rotors with PBE0-D3(BJ)'s unscaled harmonic vibrations. The entropy of modes under about 100 cm⁻¹ is damped by Grimme's formula. Only one conformer counts, so entropies and free energies of floppy molecules are rough. All the methods share these terms, and the spin–orbit shift.", "charges_and_bond_orders": "Intrinsic charges and spin populations come from the DFT code's own form of intrinsic atomic orbitals, and bond orders are Wiberg–Mayer indices in similar orbitals.", "spin_orbit_coupling": "Only degenerate radicals' first-order lowering is counted, from their PBE0 orbitals, or for a free atom from the DFT code's built-in PBE atom."}, "check_against_measurements": "On 30 measured exchange enthalpies (nearly all the mean, per ligand, of replacing all of a centre's halides, methyls or hydrides with HF or water), ωB97M-V is off by a mean of 5 kJ/mol (11%), and passes the marks that were set beforehand. Its changes between like molecules are 19% off, and 58 of the 58 clear ones have the right sign. The other methods' mean errors are PBE0-D3(BJ) 15% on 32, r²SCAN-D4 10% on 32, ωB97M(2) 9.7%, CCSD(T) 7.6%. Cases that the two ωB97M functionals were probably fitted to don't count for those.", "check_of_the_search": "Of 139 random reactions that were searched again, with 2.5 times the effort and other random starts, 0 of 263 species and 2 of 32 saddles came out over 4 kJ/mol lower. The largest fall in a barrier was 41 kJ/mol (13%). The reaction enthalpies moved by a mean of 0.1 kJ/mol (0.04%). That leaves out 1 whose repeat hadn't ended.", "products_less_reactants": {"enthalpy_at_298_K_kJ_per_mol": {"ωB97M-V": -64.8, "PBE0-D3(BJ)": -61.2, "r²SCAN-D4": -66.1, "ωB97M(2)": -65.3, "CCSD(T)": -66.6}, "agreement": "The 5 values agree on its sign. They span 5 kJ/mol, or 8% of ωB97M-V's.", "its_parts_kJ_per_mol": {"ωB97M-V electronic energy": -64.1, "spin–orbit shift": 0.0, "PBE0-D3(BJ) zero-point energy": -0.3, "heating to 298 K": -0.4}, "PBE0-D3(BJ)_entropy_at_298_K_J_per_mol_K": -10, "ωB97M-V_Gibbs_energy_at_1_bar_kJ_per_mol": {"298 K": -62, "500 K": -60, "700 K": -58}, "D3(BJ)_dispersion's_part_of_PBE0's_value_kJ_per_mol": 1.6}, "barrier": {"path": "One step, in the reactant's spin, in which one molecule of the co-reactant binds to the centre, and passes a hydrogen to the leaving ligand's donor atom. No other mechanism was searched, and one may be faster. Any complex of the two reactants isn't calculated here. Where a Lewis acid meets a base such as NH3 or H2O, the barrier from their complex can be higher by 100 kJ/mol or more.", "search": "It's the lowest found in 40 tries with the learned potential OrbMol-v2, refined in PBE0-D3(BJ). Only the potential's own saddle, which lies close by, was followed downhill to both sides.", "check_against_measurements": "This kind of step is unchecked, as the check had no such case. A check on 9 measured activation energies (of β-hydride elimination from alkyls of B, Al and Ga, and of the decay of SiH4, Si2H6 and GeH4) missed its marks, as only 5 gave a saddle in PBE0. With ωB97M-V added for such saddles, 9 of the same cases give one, and ωB97M-V is off by a mean of 10 kJ/mol (6.3%), and most on Si2H6, whose saddle lies under its products. Its changes between like molecules are 83% off, and too few are clear for a verdict.", "from_the_separate_reactants_to_the_saddle_without_tunnelling": {"enthalpy_at_298_K_kJ_per_mol": {"ωB97M-V": 204.7, "PBE0-D3(BJ)": 194.7, "r²SCAN-D4": 191.1, "ωB97M(2)": 211.7, "CCSD(T)": 210.9}, "agreement": "The 5 values agree on its sign. They span 21 kJ/mol, or 10% of ωB97M-V's.", "its_parts_kJ_per_mol": {"ωB97M-V electronic energy": 212.7, "spin–orbit shift": 0.0, "PBE0-D3(BJ) zero-point energy": -2.0, "heating to 298 K": -6.0}, "PBE0-D3(BJ)_entropy_at_298_K_J_per_mol_K": -175, "ωB97M-V_Gibbs_energy_at_1_bar_kJ_per_mol": {"298 K": 257, "500 K": 291, "700 K": 323}, "D3(BJ)_dispersion's_part_of_PBE0's_value_kJ_per_mol": -12.6}, "saddle_in_PBE0-D3(BJ)": {"imaginary_wavenumber_cm⁻¹": 1142, "breaking": [{"bond": "N–H", "length_Å": 1.163, "order": 0.54}, {"bond": "Si–C", "length_Å": 2.482, "order": 0.27}], "forming": [{"bond": "C–H", "length_Å": 1.54, "order": 0.29}, {"bond": "Si–N", "length_Å": 1.847, "order": 0.57}], "moving_hydrogen's_intrinsic_charge_e": 0.3, "centre's_intrinsic_charge_e": 1.72, "atoms_Å": "Si 0.000 0.000 0.000; C 0.438 2.075 -1.288; H -0.500 2.522 -0.954; H 0.399 2.089 -2.385; H 1.225 2.780 -0.989; C -0.909 -2.006 1.534; O 0.095 -1.508 0.691; H -1.036 -1.376 2.421; H -1.871 -2.074 1.015; H -0.623 -3.008 1.861; C -2.204 0.631 -1.595; O -1.338 -0.228 -0.904; H -1.727 1.061 -2.477; H -3.067 0.043 -1.912; H -2.559 1.448 -0.961; C -0.282 2.238 1.647; O 0.007 0.896 1.363; H 0.483 2.907 1.250; H -0.315 2.344 2.733; H -1.251 2.542 1.243; N 1.624 -0.233 -0.848; H 1.350 0.837 -1.214; H 2.404 -0.343 -0.211; H 1.627 -0.990 -1.522"}}, "rates": {"method": "Transition-state theory for this one path, with no tunnelling or recrossing, for a free precursor molecule in 100 Pa of the co-reactant. It's capped where the step or its reverse would outrun the collisions of hard spheres 5 Å across. Where the two bind by over about 90 kJ/mol, most of the precursor can be held as their complex, and reacts more slowly than this. It's the forward rate alone, in the high-pressure limit, so a small molecule at a reactor's pressure can be far slower, and a surface far faster. The rates aren't checked against measurements, and an error of 10 kJ/mol changes one 8-fold at 300 °C. The methods share their entropies, whose error can be tenfold too, and isn't in the spread.", "200 °C": {"log10_of_the_rate_per_s": {"ωB97M-V": -21.6, "PBE0-D3(BJ)": -20.5, "r²SCAN-D4": -20.1, "ωB97M(2)": -22.4, "CCSD(T)": -22.3}, "spread_across_methods_in_powers_of_ten": 2.3, "in_ωB97M-V": {"set_by": "the saddle", "ΔH_kJ_per_mol": 205, "log10_of_the_prefactor_of_exp(−ΔH/RT)_per_s": 1.1}}, "300 °C": {"log10_of_the_rate_per_s": {"ωB97M-V": -17.5, "PBE0-D3(BJ)": -16.6, "r²SCAN-D4": -16.2, "ωB97M(2)": -18.1, "CCSD(T)": -18.1}, "spread_across_methods_in_powers_of_ten": 1.9, "in_ωB97M-V": {"set_by": "the saddle", "ΔH_kJ_per_mol": 206, "log10_of_the_prefactor_of_exp(−ΔH/RT)_per_s": 1.3}}, "400 °C": {"log10_of_the_rate_per_s": {"ωB97M-V": -14.6, "PBE0-D3(BJ)": -13.8, "r²SCAN-D4": -13.5, "ωB97M(2)": -15.1, "CCSD(T)": -15.1}, "spread_across_methods_in_powers_of_ten": 1.6, "in_ωB97M-V": {"set_by": "the saddle", "ΔH_kJ_per_mol": 207, "log10_of_the_prefactor_of_exp(−ΔH/RT)_per_s": 1.5}}}, "species": [{"species": "SiMe(OMe)3", "name": "trimethoxy(methyl)silane", "formula": "C4H12O3Si", "spin": "singlet", "starts_relaxed": {"by the learned potential": 32, "by DFT, until clearly higher": 3}, "in_PBE0-D3(BJ)": {"bonds_to_the_centre": [{"ligand": "Me", "count": 1, "distances_Å": {"Si–C": 1.848}, "bond_order": 0.83, "relaxed_force_constant_N_per_m": 310, "ligand's_intrinsic_charge_e": -0.32}, {"ligand": "OMe", "count": 2, "distances_Å": {"Si–O": 1.631}, "bond_order": 0.77, "relaxed_force_constant_N_per_m": 478, "ligand's_intrinsic_charge_e": -0.46}, {"ligand": "OMe", "count": 1, "distances_Å": {"Si–O": 1.642}, "bond_order": 0.75, "relaxed_force_constant_N_per_m": 454, "ligand's_intrinsic_charge_e": -0.47}], "angles_degrees": {"C–Si–O": [107, 112, 114], "O–Si–O": [105, 108, 112]}, "centre's_charge_e": {"intrinsic": 1.7, "Bader": 3.17}, "dipole_moment_D": 1.15, "highest_filled_level_eV": -8.06, "orbital_gap_eV": 7.87, "zero_point_energy_kJ_per_mol": 434.5, "entropy_at_298_K_J_per_mol_K": 463, "strongest_harmonic_infrared_bands_[cm⁻¹,km/mol]": [[860, 162], [880, 150], [1147, 557], [1217, 284], [3018, 134]], "atoms_Å": "Si 0.000 0.000 0.000; C 1.064 1.033 -1.103; H 1.207 0.538 -2.064; H 2.045 1.200 -0.653; H 0.609 2.007 -1.292; C 1.672 -1.713 1.240; O 0.629 -1.469 0.326; H 1.789 -2.792 1.345; H 2.620 -1.298 0.883; H 1.450 -1.285 2.221; C -2.453 -1.039 -0.287; O -1.413 -0.225 -0.782; H -2.766 -0.725 0.714; H -3.304 -0.951 -0.962; H -2.144 -2.086 -0.242; C -0.746 2.000 1.637; O -0.221 0.706 1.466; H -1.716 2.111 1.141; H -0.067 2.764 1.244; H -0.882 2.178 2.704"}}, {"species": "NH3", "name": "ammonia", "formula": "H3N", "smiles": "N", "spin": "singlet"}, {"species": "Si(NH2)(OMe)3", "name": "aminotrimethoxysilane", "formula": "C3H11NO3Si", "spin": "singlet", "starts_relaxed": {"by the learned potential": 32, "by DFT, until clearly higher": 3}, "in_PBE0-D3(BJ)": {"bonds_to_the_centre": [{"ligand": "NH2", "count": 1, "distances_Å": {"Si–N": 1.697}, "bond_order": 0.86, "relaxed_force_constant_N_per_m": 422, "ligand's_intrinsic_charge_e": -0.37}, {"ligand": "OMe", "count": 3, "distances_Å": {"Si–O": 1.632}, "bond_order": 0.75, "relaxed_force_constant_N_per_m": 477, "ligand's_intrinsic_charge_e": -0.47}], "angles_degrees": {"N–Si–O": [105, 108, 118], "O–Si–O": [105, 106, 115]}, "centre's_charge_e": {"intrinsic": 1.76, "Bader": 3.25}, "dipole_moment_D": 1.12, "highest_filled_level_eV": -7.48, "orbital_gap_eV": 7.23, "zero_point_energy_kJ_per_mol": 407.3, "entropy_at_298_K_J_per_mol_K": 459, "strongest_harmonic_infrared_bands_[cm⁻¹,km/mol]": [[830, 133], [902, 166], [920, 167], [1151, 581], [1219, 316]], "atoms_Å": "Si 0.000 0.000 0.000; N 1.422 -0.236 -0.896; H 2.157 0.449 -0.914; H 1.440 -0.835 -1.703; C -0.957 2.389 -0.762; O -1.129 1.000 -0.622; H -0.132 2.622 -1.444; H -0.760 2.865 0.203; H -1.874 2.808 -1.179; C -2.035 -1.678 0.487; O -0.698 -1.465 0.092; H -2.254 -2.740 0.380; H -2.728 -1.106 -0.134; H -2.189 -1.394 1.533; C 1.315 0.087 2.342; O 0.406 0.667 1.435; H 1.558 0.827 3.105; H 2.238 -0.225 1.846; H 0.876 -0.788 2.832"}}, {"species": "CH4", "name": "methane", "formula": "CH4", "smiles": "C", "spin": "singlet"}], "run_times": ["search over shapes, conformers and spins, with the learned potential OrbMol-v2, 4 runs (4 to 20 atoms): 11 to 170 s each on 4 vCPUs (AMD EPYC).", "PBE0-D3(BJ) relaxations and vibrations, in the DFT code, 2 runs (19 to 20 atoms): 64 to 74 s each on 8 vCPUs (AMD EPYC).", "single points in four functionals, with PBE0's charges and bond orders, in the DFT code, 3 runs (19 to 24 atoms): 59 to 90 s each on 8 vCPUs (AMD EPYC).", "PBE0-D3(BJ) relaxations and vibrations, in the DFT code, 2 runs (4 to 5 atoms): 7 s each on 4 vCPUs (AMD EPYC).", "single points in four functionals, with PBE0's charges and bond orders, in the DFT code, 2 runs (4 to 5 atoms): 14 to 15 s each on 4 vCPUs (AMD EPYC).", "CCSD(T) in a triple-zeta basis, and MP2 in a quadruple-zeta one, in the DFT code, 2 runs (19 to 20 atoms): 241 to 257 s each on 16 vCPUs (AMD EPYC).", "CCSD(T) in a triple-zeta basis, and MP2 in a quadruple-zeta one, in the DFT code, 2 runs (4 to 5 atoms): 3 to 5 s each on 4 vCPUs (AMD EPYC).", "search for the saddle point, with the learned potential OrbMol-v2 (24 atoms): 654 s on 4 vCPUs (AMD EPYC).", "PBE0-D3(BJ) saddle search and vibrations, in the DFT code (24 atoms): 85 s on 8 vCPUs (AMD EPYC).", "CCSD(T) in a triple-zeta basis, and MP2 in a quadruple-zeta one, in the DFT code (24 atoms): 297 s on 32 vCPUs (AMD EPYC)."]}